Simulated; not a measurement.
{"formula": "SiC3H9Cl", "space_group": "P2_1/m", "property": "Bader charges", "method": {"name": "r²SCAN+rVV10, with Bader's analysis of the density", "program": "our DFT code", "known_error": "In our tests on over 100 crystals, our DFT code's and VASP's mean charges of an element differed by 0.01 e in the median, and by about 0.3 e at most, in perchlorates, where our DFT code's match a calculation with all the electrons."}, "notes": ["A Bader charge is not an oxidation state: in a salt it's usually smaller, and in an alloy it also counts how the atoms share the space.", "Our own script averages the atoms' charges, and gives any maximum of the density on a bond between two like atoms of a non-metal or metalloid to those atoms.", "The remaining notes are on the crystal's structure and ground state.", "In a crystal of molecules, the gap in r²SCAN+rVV10 was typically 35 to 45% narrower than by G₀W₀ in our tests."], "values": {"mean_charges_e": {"Si": 2.93, "C": -0.82, "H": 0.04, "Cl": -0.8}, "mean_basin_volumes_Å3": {"Si": 4.6, "C": 14.8, "H": 7.1, "Cl": 33.6}}, "structure": {"cell": {"a": 6.113, "b": 7.554, "c": 6.532, "beta": 91.5}, "sites": [["Si", "2e", 0.1778, 0.25, 0.3184], ["C", "2e", 0.2688, 0.25, 0.5915], ["C", "4f", 0.2597, 0.0457, 0.1827], ["H", "2e", 0.4475, 0.25, 0.6032], ["H", "4f", 0.1971, 0.0441, 0.0247], ["H", "4f", 0.2099, 0.1323, 0.6697], ["H", "4f", 0.2005, 0.5726, 0.26], ["H", "4f", 0.4382, 0.0379, 0.1796], ["Cl", "2e", 0.8322, 0.25, 0.3176]], "relaxed_in": "r²SCAN+rVV10", "starting_structure": "a measured one from the Crystallography Open Database"}, "ground_state": {"method": "r²SCAN+rVV10", "program": "our DFT code", "energy_above_hull_meV_per_atom": 10, "magnetic_order": "none"}, "notes_on_the_results": {"notes": ["The basins leave out 3% of the cell, where the density is under 0.001 electrons per bohr³.", "The remaining notes are on the crystal's structure and ground state.", "Its volume ends 8% smaller than in the measured structure from which it began. The calculation leaves out thermal and zero-point expansion."]}, "run_times": {"this_property": ["Our DFT code, r²SCAN+rVV10 single point with Bader charges (28 atoms, 144 k-points): 12 s on 16 vCPUs (AMD EPYC)."]}}